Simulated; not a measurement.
{"formula": "Pd8Ga2Si", "space_group": "C2/m", "property": "plasma frequency and Fermi velocity", "method": {"name": "r²SCAN", "program": "The DFT code and BoltzTraP2 26.3.1", "known_error": "In our tests on 28 metals, its plasma frequencies missed the measured ones by 13% in the median and were mostly too high, most of all in the magnets Fe and FeSn, at 1.7 and 2.6 times the measured."}, "notes": ["BoltzTraP2 interpolated the bands from 2684 irreducible k-points. The sums over the Fermi surface are at 300 K, without spin–orbit coupling. The plasma frequency is Drude's, unscreened. All electrons are taken to have one mean free path λ, which isn't calculated. Correlations that make electrons heavier are left out."], "values": {"plasma_frequency_eV": 4.05, "rms_fermi_velocity_1e5_m_per_s": 5.5, "resistivity_times_mean_free_path_1e-16_ohm_m2": 17.2, "lowest_plasma_frequency_eV": 3.6, "highest_plasma_frequency_eV": 4.54, "resistivity_times_mean_free_path_along_best_axis_1e-16_ohm_m2": 13.9, "resistivity_times_mean_free_path_along_worst_axis_1e-16_ohm_m2": 21.7}, "structure": {"cell": {"a": 15.399, "b": 4.046, "c": 5.474, "beta": 105.88}, "sites": [["Pd", "4i", 0.0986, 0, 0.433], ["Pd", "4i", 0.151, 0, 0.9694], ["Pd", "4i", 0.2854, 0, 0.6933], ["Pd", "4i", 0.4773, 0, 0.2337], ["Ga", "4i", 0.3182, 0, 0.2755], ["Si", "2a", 0, 0, 0]], "relaxed_in": "r²SCAN", "starting_structure": "a calculated one from the Alexandria database"}, "ground_state": {"method": "r²SCAN", "program": "dft", "energy_above_hull_meV_per_atom": 36, "magnetic_order": "none"}, "notes_on_the_results": {"notes": ["The plasma frequency is 4.54 eV along b, 3.96 at 21° from c and 3.60 at 16° from [101], with a root mean square of 4.05. On their own k-mesh, these sums have 0.31 states per eV and atom at the Fermi level.", "The resistivity times λ is 13.9 × 10⁻¹⁶ Ω m² along b, 17.9 at 26° from [10−1] and 21.7 at 26° from [101], with a harmonic mean of 17.2."]}, "run_times": {"this_property": ["r²SCAN single point with band energies, 10 runs (11 atoms, 280 k-points): from 8 s (bands at 137 k-points) to 32 s (bands at 895 k-points) on 16 vCPUs, summing to 3.5 min.", "BoltzTraP2, band interpolation and Boltzmann transport, 4 runs (11 atoms, 6 bands): from 5 s (352 irreducible k-points) to 33 s (2,684 irreducible k-points) on 4 vCPUs (Intel Xeon), summing to 50 s.", "Together these used 60 vCPU-minutes."]}}